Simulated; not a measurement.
{"formula": "Ca2LuReO6", "space_group": "P2_1/c", "property": "electric field gradients and quadrupole couplings", "method": {"name": "r²SCAN", "program": "dft", "known_error": "In our tests on 74 crystals, none a known magnet or with a U, 83 quadrupole couplings lay typically 10% from the measured ones, but small ones can be far off, and in four salts with nearly degenerate d orbitals Fe's Mössbauer splittings were mostly 1.6 to 3 times too large."}, "notes": ["The gradients are for atoms at rest. Vzz is the tensor's principal value of largest size. A coupling is the size of eQVzz/h, for the isotope's tabulated quadrupole moment Q (Stone, IAEA, INDC(NDS)-0833, 2021). A site's number counts its element's sites in the structure's order. The gradients are calculated with harder PAW data than usual, which can change the gradients at elements other than Re by about a tenth.", "Spin–orbit coupling is left out, which can move the gradients at and beside Lu and Re. In our tests it moved some heavy elements' by next to nothing, and Bi's in Bi₂Se₃ by over half.", "The gradients are those of the magnetic state, whose order, uneven filling of the orbitals or slight distortion can give a site a gradient or an asymmetry that the structure's symmetry forbids. Where it makes a site's atoms differ, the largest is given. An NQR line leaves out the hyperfine field of that order, which would split it.", "The remaining notes are on the crystal's structure and ground state.", "The magnetic orders were compared without spin–orbit coupling, which is strong on Re, and can change which is lowest.", "r²SCAN can choose the wrong magnetic order, or give one to a crystal that really has none."], "caution": "Some of these results are doubtful; see the notes after them.", "structure": {"cell": {"a": 5.543, "b": 5.741, "c": 9.679, "beta": 125.21}, "sites": [["Ca", "4e", 0.2658, 0.0543, 0.7478], ["Lu", "2a", 0, 0, 0], ["Re", "2d", 0.5, 0, 0.5], ["O", "4e", 0.1613, 0.0373, 0.2655], ["O", "4e", 0.2675, 0.6936, 0.0568], ["O", "4e", 0.3754, 0.2188, 0.0581]], "relaxed_in": "r²SCAN", "starting_structure": "a calculated one from the Open Quantum Materials Database"}, "values": {"sites": {"Ca": {"Vzz_1e21_V_per_m2": -2.25, "asymmetry": 0.36, "isotope": "43Ca", "quadrupole_coupling_size_MHz": 2.22, "highest_NQR_line_MHz": 0.47}, "Lu": {"Vzz_1e21_V_per_m2": -10.6, "asymmetry": 0.65, "isotope": "175Lu", "quadrupole_coupling_size_MHz": 899, "highest_NQR_line_MHz": 184}, "Re": {"Vzz_1e21_V_per_m2": -20.3, "asymmetry": 0.18, "Vzz_axis": "at 76° to its shortest bond (to O)", "isotope": "187Re", "quadrupole_coupling_size_MHz": 954, "highest_NQR_line_MHz": 284}, "O1": {"Vzz_1e21_V_per_m2": 2.98, "asymmetry": 0.86, "isotope": "17O", "quadrupole_coupling_size_MHz": 1.84, "highest_NQR_line_MHz": 0.499}, "O2": {"Vzz_1e21_V_per_m2": 4.03, "asymmetry": 0.58, "isotope": "17O", "quadrupole_coupling_size_MHz": 2.5, "highest_NQR_line_MHz": 0.708}, "O3": {"Vzz_1e21_V_per_m2": -3.69, "asymmetry": 0.68, "isotope": "17O", "quadrupole_coupling_size_MHz": 2.29, "highest_NQR_line_MHz": 0.637}}}, "ground_state": {"method": "r²SCAN", "program": "dft", "energy_above_hull_meV_per_atom": 24, "magnetic_order": "antiferromagnetic"}, "notes_on_the_results": {"notes": ["By Löwdin's projections, Re's d orbitals hold 4.77 electrons, and dxy + dx²−y² − (dxz + dyz)/2 − dz² is −0.45, with z along the axis of Vzz. These counts move charge from anions to cations, so they compare only between sites with like neighbours, and to about 0.03 electron. A positive imbalance makes Vzz more positive, but uneven p orbitals, which aren't counted, often outweigh it.", "Where the asymmetry is near 1, Vzz's sign and axis say little.", "The remaining notes are on the crystal's structure and ground state.", "The ground state's band edges weren't searched for again with spin–orbit coupling, so its gap with that may be too wide.", "Without a U, the gap in r²SCAN of a compound with moments on an open d shell can be several times too narrow."]}, "run_times": {"this_property": ["r²SCAN single point with electric field gradients (40 atoms, 96 k-points, spin-polarised, 800 eV cutoff): 2.5 min on 16 vCPUs (Intel Xeon).", "r²SCAN single point (40 atoms, 96 k-points, spin-polarised): 95 s on 16 vCPUs (Intel Xeon).", "Together these used 65 vCPU-minutes."]}}